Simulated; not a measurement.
{"series": "On the (110) face of a rutile difluoride, a metal atom takes 1 acac in exchange for the surface's halide", "what_changes": "the compound", "about": "These values are gathered from the members' own records, and the series may have further members that aren't given here. A pair of members is compared in the methods that have both. The methods disagree on it if two put it in opposite orders, each by more than any stated margin, and it's otherwise too close to tell if one is within that margin. Signs are counted likewise. A percentage is null where the mean size is within the margin. Agreement between methods doesn't show that they're right.", "quantities": [{"quantity": "the energy to take up the last ligand from its acid, in eV", "methods_and_checks": ["A model of a step in thermal atomic layer etching. Materials and reagents are varied systematically, so this pair needn't be a known or workable etch. Each value is the energy of its equation's right side less the left, so a large positive one is a very unfavourable step. What isn't in square brackets is a gas. Each gas is the one written molecule, though some would condense or form dimers, as those of Al and Ga do strongly. Plane-wave PAW DFT, with no zero-point terms. Learned potentials proposed the structures, r²SCAN+rVV10 converged them, and any other method is a single point on those. RPBE has no dispersion term, so can put a state that dispersion binds, as it does a large adsorbed molecule, far too high. This sort missed our check against the temperatures at which chlorosilanes and TiCl₄ begin to etch fluoride powders, which tests only an order. Over 17 cases, the energy of an atom's whole removal from one flat face in r²SCAN+rVV10 put 28 of 38 like pairs (74%) in the measured order, where the mark was 75% and chance gives 50%. Those cases rest on seven slabs, and no other ligand or sort of surface was tested. With two or more ligands on the atom, one search alone can miss a far lower form. "], "members": [{"member": "CoF₂", "note": "[surface] + Hacac → [Co with 1 acac] + HF. acac is acetylacetonate. HSE06-D3(BJ), RPBE and rev-vdW-DF2 are less sure here.", "r²SCAN+rVV10": -0.66, "HSE06-D3(BJ)": -0.56, "rev-vdW-DF2": -0.63, "RPBE": 0.22}, {"member": "MgF₂", "note": "[surface] + Hacac → [Mg with 1 acac] + HF. acac is acetylacetonate.", "r²SCAN+rVV10": -0.35, "HSE06-D3(BJ)": -0.45, "rev-vdW-DF2": -0.22, "RPBE": 0.4, "ωB97M-V": -0.45}, {"member": "NiF₂", "note": "[surface] + Hacac → [Ni with 1 acac] + HF. acac is acetylacetonate.", "r²SCAN+rVV10": -0.71, "HSE06-D3(BJ)": -0.63, "rev-vdW-DF2": -0.61, "RPBE": 0.2, "ωB97M-V": -0.74}, {"member": "ZnF₂", "note": "[surface] + Hacac → [Zn with 1 acac] + HF. acac is acetylacetonate.", "r²SCAN+rVV10": -0.44, "HSE06-D3(BJ)": -0.43, "rev-vdW-DF2": -0.25, "RPBE": 0.48, "ωB97M-V": -0.49}], "agreement": {"margin": 0.03, "all methods but RPBE": {"on_each_member's_sign": {"agree": 4, "disagree": 0}, "on_each_pair's_order": {"agree": 4, "disagree": 0, "too_close_to_tell": 2}}, "all methods": {"on_each_member's_sign": {"agree": 0, "disagree": 4}, "on_each_pair's_order": {"agree": 4, "disagree": 1, "too_close_to_tell": 1}}, "HSE06-D3(BJ) against r²SCAN+rVV10": {"on_each_member's_sign": {"agree": 4, "disagree": 0}, "on_each_pair's_order": {"agree": 5, "disagree": 0, "too_close_to_tell": 1}, "mean_difference": 0.0225, "mean_absolute_difference_as_percent_of_the_mean_size": 13.4, "mean_absolute_difference_in_changes_between_members_as_percent_of_their_mean_size": 51.5}, "rev-vdW-DF2 against r²SCAN+rVV10": {"on_each_member's_sign": {"agree": 4, "disagree": 0}, "on_each_pair's_order": {"agree": 4, "disagree": 0, "too_close_to_tell": 2}, "mean_difference": 0.112, "mean_absolute_difference_as_percent_of_the_mean_size": 20.8, "mean_absolute_difference_in_changes_between_members_as_percent_of_their_mean_size": 39.2}, "ωB97M-V against r²SCAN+rVV10": {"on_each_member's_sign": {"agree": 3, "disagree": 0}, "on_each_pair's_order": {"agree": 3, "disagree": 0}, "mean_difference": -0.06, "mean_absolute_difference_as_percent_of_the_mean_size": 12.0, "mean_absolute_difference_in_changes_between_members_as_percent_of_their_mean_size": 19.4}, "RPBE against r²SCAN+rVV10": {"on_each_member's_sign": {"agree": 0, "disagree": 4}, "on_each_pair's_order": {"agree": 4, "disagree": 1, "too_close_to_tell": 1}, "mean_difference": 0.865, "mean_absolute_difference_as_percent_of_the_mean_size": 160.2, "mean_absolute_difference_in_changes_between_members_as_percent_of_their_mean_size": 41.5}}}, {"quantity": "the energy for the atom to leave with its ligands, in eV", "methods_and_checks": ["A model of a step in thermal atomic layer etching. Materials and reagents are varied systematically, so this pair needn't be a known or workable etch. Each value is the energy of its equation's right side less the left, so a large positive one is a very unfavourable step. What isn't in square brackets is a gas. Each gas is the one written molecule, though some would condense or form dimers, as those of Al and Ga do strongly. Plane-wave PAW DFT, with no zero-point terms. Learned potentials proposed the structures, r²SCAN+rVV10 converged them, and any other method is a single point on those. RPBE has no dispersion term, so can put a state that dispersion binds, as it does a large adsorbed molecule, far too high. This sort missed our check against the temperatures at which chlorosilanes and TiCl₄ begin to etch fluoride powders, which tests only an order. Over 17 cases, the energy of an atom's whole removal from one flat face in r²SCAN+rVV10 put 28 of 38 like pairs (74%) in the measured order, where the mark was 75% and chance gives 50%. Those cases rest on seven slabs, and no other ligand or sort of surface was tested. With two or more ligands on the atom, one search alone can miss a far lower form. "], "members": [{"member": "CoF₂", "note": "[Co with 1 acac] → [vacancy] + CoF(acac). In r²SCAN+rVV10 the vacancy can heal by 0.5 eV. HSE06-D3(BJ), RPBE and rev-vdW-DF2 are less sure here.", "r²SCAN+rVV10": 4.27, "HSE06-D3(BJ)": 3.95, "rev-vdW-DF2": 3.09, "RPBE": 1.09}, {"member": "MgF₂", "note": "[Mg with 1 acac] → [vacancy] + MgF(acac). In r²SCAN+rVV10 the vacancy can heal by 1.0 eV.", "r²SCAN+rVV10": 5.68, "HSE06-D3(BJ)": 5.49, "rev-vdW-DF2": 4.89, "RPBE": 3.28, "ωB97M-V": 5.5}, {"member": "NiF₂", "note": "[Ni with 1 acac] → [vacancy] + NiF(acac). In r²SCAN+rVV10 the vacancy can heal by 0.9 eV. HSE06-D3(BJ) is less sure here.", "r²SCAN+rVV10": 5.38, "HSE06-D3(BJ)": 4.86, "rev-vdW-DF2": 3.91, "RPBE": 1.9, "ωB97M-V": 5.39}, {"member": "ZnF₂", "note": "[Zn with 1 acac] → [vacancy] + ZnF(acac). In r²SCAN+rVV10 the vacancy can heal by 0.7 eV.", "r²SCAN+rVV10": 3.93, "HSE06-D3(BJ)": 3.46, "rev-vdW-DF2": 2.96, "RPBE": 1.07, "ωB97M-V": 3.75}], "agreement": {"margin": 0.03, "all methods but RPBE": {"on_each_member's_sign": {"agree": 4, "disagree": 0}, "on_each_pair's_order": {"agree": 6, "disagree": 0}}, "all methods": {"on_each_member's_sign": {"agree": 4, "disagree": 0}, "on_each_pair's_order": {"agree": 5, "disagree": 0, "too_close_to_tell": 1}}, "HSE06-D3(BJ) against r²SCAN+rVV10": {"on_each_member's_sign": {"agree": 4, "disagree": 0}, "on_each_pair's_order": {"agree": 6, "disagree": 0}, "mean_difference": -0.375, "mean_absolute_difference_as_percent_of_the_mean_size": 7.8, "mean_absolute_difference_in_changes_between_members_as_percent_of_their_mean_size": 17.9}, "rev-vdW-DF2 against r²SCAN+rVV10": {"on_each_member's_sign": {"agree": 4, "disagree": 0}, "on_each_pair's_order": {"agree": 6, "disagree": 0}, "mean_difference": -1.1, "mean_absolute_difference_as_percent_of_the_mean_size": 22.9, "mean_absolute_difference_in_changes_between_members_as_percent_of_their_mean_size": 35.4}, "ωB97M-V against r²SCAN+rVV10": {"on_each_member's_sign": {"agree": 3, "disagree": 0}, "on_each_pair's_order": {"agree": 3, "disagree": 0}, "mean_difference": -0.117, "mean_absolute_difference_as_percent_of_the_mean_size": 2.5, "mean_absolute_difference_in_changes_between_members_as_percent_of_their_mean_size": 10.9}, "RPBE against r²SCAN+rVV10": {"on_each_member's_sign": {"agree": 4, "disagree": 0}, "on_each_pair's_order": {"agree": 5, "disagree": 0, "too_close_to_tell": 1}, "mean_difference": -2.98, "mean_absolute_difference_as_percent_of_the_mean_size": 61.9, "mean_absolute_difference_in_changes_between_members_as_percent_of_their_mean_size": 56.0}}}, {"quantity": "the energy of the whole removal from this site, in eV", "methods_and_checks": ["A model of a step in thermal atomic layer etching. Materials and reagents are varied systematically, so this pair needn't be a known or workable etch. Each value is the energy of its equation's right side less the left, so a large positive one is a very unfavourable step. What isn't in square brackets is a gas. Each gas is the one written molecule, though some would condense or form dimers, as those of Al and Ga do strongly. Plane-wave PAW DFT, with no zero-point terms. Learned potentials proposed the structures, r²SCAN+rVV10 converged them, and any other method is a single point on those. RPBE has no dispersion term, so can put a state that dispersion binds, as it does a large adsorbed molecule, far too high. This sort missed our check against the temperatures at which chlorosilanes and TiCl₄ begin to etch fluoride powders, which tests only an order. Over 17 cases, the energy of an atom's whole removal from one flat face in r²SCAN+rVV10 put 28 of 38 like pairs (74%) in the measured order, where the mark was 75% and chance gives 50%. Those cases rest on seven slabs, and no other ligand or sort of surface was tested. With two or more ligands on the atom, one search alone can miss a far lower form. "], "members": [{"member": "CoF₂", "note": "[surface] + Hacac → [vacancy] + CoF(acac) + HF. In r²SCAN+rVV10 the vacancy can heal by 0.5 eV. HSE06-D3(BJ), RPBE and rev-vdW-DF2 are less sure here.", "r²SCAN+rVV10": 3.61, "HSE06-D3(BJ)": 3.4, "rev-vdW-DF2": 2.47, "RPBE": 1.31}, {"member": "MgF₂", "note": "[surface] + Hacac → [vacancy] + MgF(acac) + HF. In r²SCAN+rVV10 the vacancy can heal by 1.0 eV.", "r²SCAN+rVV10": 5.33, "HSE06-D3(BJ)": 5.04, "rev-vdW-DF2": 4.67, "RPBE": 3.68, "ωB97M-V": 5.05}, {"member": "NiF₂", "note": "[surface] + Hacac → [vacancy] + NiF(acac) + HF. In r²SCAN+rVV10 the vacancy can heal by 0.9 eV. HSE06-D3(BJ) is less sure here.", "r²SCAN+rVV10": 4.67, "HSE06-D3(BJ)": 4.23, "rev-vdW-DF2": 3.31, "RPBE": 2.1, "ωB97M-V": 4.65}, {"member": "ZnF₂", "note": "[surface] + Hacac → [vacancy] + ZnF(acac) + HF. In r²SCAN+rVV10 the vacancy can heal by 0.7 eV.", "r²SCAN+rVV10": 3.48, "HSE06-D3(BJ)": 3.03, "rev-vdW-DF2": 2.71, "RPBE": 1.56, "ωB97M-V": 3.27}], "agreement": {"margin": 0.03, "all methods but RPBE": {"on_each_member's_sign": {"agree": 4, "disagree": 0}, "on_each_pair's_order": {"agree": 5, "disagree": 1}}, "all methods": {"on_each_member's_sign": {"agree": 4, "disagree": 0}, "on_each_pair's_order": {"agree": 5, "disagree": 1}}, "HSE06-D3(BJ) against r²SCAN+rVV10": {"on_each_member's_sign": {"agree": 4, "disagree": 0}, "on_each_pair's_order": {"agree": 6, "disagree": 0}, "mean_difference": -0.347, "mean_absolute_difference_as_percent_of_the_mean_size": 8.1, "mean_absolute_difference_in_changes_between_members_as_percent_of_their_mean_size": 13.2}, "rev-vdW-DF2 against r²SCAN+rVV10": {"on_each_member's_sign": {"agree": 4, "disagree": 0}, "on_each_pair's_order": {"agree": 5, "disagree": 1}, "mean_difference": -0.982, "mean_absolute_difference_as_percent_of_the_mean_size": 23.0, "mean_absolute_difference_in_changes_between_members_as_percent_of_their_mean_size": 37.4}, "ωB97M-V against r²SCAN+rVV10": {"on_each_member's_sign": {"agree": 3, "disagree": 0}, "on_each_pair's_order": {"agree": 3, "disagree": 0}, "mean_difference": -0.17, "mean_absolute_difference_as_percent_of_the_mean_size": 3.8, "mean_absolute_difference_in_changes_between_members_as_percent_of_their_mean_size": 14.1}, "RPBE against r²SCAN+rVV10": {"on_each_member's_sign": {"agree": 4, "disagree": 0}, "on_each_pair's_order": {"agree": 5, "disagree": 1}, "mean_difference": -2.11, "mean_absolute_difference_as_percent_of_the_mean_size": 49.4, "mean_absolute_difference_in_changes_between_members_as_percent_of_their_mean_size": 47.5}}}, {"quantity": "the energy of the whole removal from the bulk crystal, in eV", "methods_and_checks": ["A model of a step in thermal atomic layer etching. Materials and reagents are varied systematically, so this pair needn't be a known or workable etch. Each value is the energy of its equation's right side less the left, so a large positive one is a very unfavourable step. What isn't in square brackets is a gas. Each gas is the one written molecule, though some would condense or form dimers, as those of Al and Ga do strongly. Plane-wave PAW DFT, with no zero-point terms. Learned potentials proposed the structures, r²SCAN+rVV10 converged them, and any other method is a single point on those. RPBE has no dispersion term, so can put a state that dispersion binds, as it does a large adsorbed molecule, far too high. This sort missed our check against the temperatures at which chlorosilanes and TiCl₄ begin to etch fluoride powders, which tests only an order. Over 17 cases, the energy of an atom's whole removal from one flat face in r²SCAN+rVV10 put 28 of 38 like pairs (74%) in the measured order, where the mark was 75% and chance gives 50%. Those cases rest on seven slabs, and no other ligand or sort of surface was tested. With two or more ligands on the atom, one search alone can miss a far lower form. "], "members": [{"member": "CoF₂", "note": "[Co's share of the crystal] + Hacac → CoF(acac) + HF.", "r²SCAN+rVV10": 2.36, "HSE06-D3(BJ)": 2.25, "rev-vdW-DF2": 1.59, "RPBE": 0.87}, {"member": "MgF₂", "note": "[Mg's share of the crystal] + Hacac → MgF(acac) + HF.", "r²SCAN+rVV10": 3.5, "HSE06-D3(BJ)": 3.33, "rev-vdW-DF2": 3.07, "RPBE": 2.34, "ωB97M-V": 3.28}, {"member": "NiF₂", "note": "[Ni's share of the crystal] + Hacac → NiF(acac) + HF.", "r²SCAN+rVV10": 2.7, "HSE06-D3(BJ)": 2.41, "rev-vdW-DF2": 1.79, "RPBE": 1.01, "ωB97M-V": 2.66}, {"member": "ZnF₂", "note": "[Zn's share of the crystal] + Hacac → ZnF(acac) + HF.", "r²SCAN+rVV10": 2.31, "HSE06-D3(BJ)": 2.02, "rev-vdW-DF2": 1.78, "RPBE": 1.0, "ωB97M-V": 2.14}], "agreement": {"margin": 0.03, "all methods but RPBE": {"on_each_member's_sign": {"agree": 4, "disagree": 0}, "on_each_pair's_order": {"agree": 4, "disagree": 1, "too_close_to_tell": 1}}, "all methods": {"on_each_member's_sign": {"agree": 4, "disagree": 0}, "on_each_pair's_order": {"agree": 4, "disagree": 1, "too_close_to_tell": 1}}, "HSE06-D3(BJ) against r²SCAN+rVV10": {"on_each_member's_sign": {"agree": 4, "disagree": 0}, "on_each_pair's_order": {"agree": 6, "disagree": 0}, "mean_difference": -0.215, "mean_absolute_difference_as_percent_of_the_mean_size": 7.9, "mean_absolute_difference_in_changes_between_members_as_percent_of_their_mean_size": 16.9}, "rev-vdW-DF2 against r²SCAN+rVV10": {"on_each_member's_sign": {"agree": 4, "disagree": 0}, "on_each_pair's_order": {"agree": 4, "disagree": 1, "too_close_to_tell": 1}, "mean_difference": -0.66, "mean_absolute_difference_as_percent_of_the_mean_size": 24.3, "mean_absolute_difference_in_changes_between_members_as_percent_of_their_mean_size": 43.0}, "ωB97M-V against r²SCAN+rVV10": {"on_each_member's_sign": {"agree": 3, "disagree": 0}, "on_each_pair's_order": {"agree": 3, "disagree": 0}, "mean_difference": -0.143, "mean_absolute_difference_as_percent_of_the_mean_size": 5.1, "mean_absolute_difference_in_changes_between_members_as_percent_of_their_mean_size": 15.1}, "RPBE against r²SCAN+rVV10": {"on_each_member's_sign": {"agree": 4, "disagree": 0}, "on_each_pair's_order": {"agree": 4, "disagree": 1, "too_close_to_tell": 1}, "mean_difference": -1.41, "mean_absolute_difference_as_percent_of_the_mean_size": 52.0, "mean_absolute_difference_in_changes_between_members_as_percent_of_their_mean_size": 45.3}}}, {"quantity": "the energy to take up the last ligand from another reagent, in eV", "methods_and_checks": ["A model of a step in thermal atomic layer etching. Materials and reagents are varied systematically, so this pair needn't be a known or workable etch. Each value is the energy of its equation's right side less the left, so a large positive one is a very unfavourable step. What isn't in square brackets is a gas. Each gas is the one written molecule, though some would condense or form dimers, as those of Al and Ga do strongly. Plane-wave PAW DFT, with no zero-point terms. Learned potentials proposed the structures, r²SCAN+rVV10 converged them, and any other method is a single point on those. RPBE has no dispersion term, so can put a state that dispersion binds, as it does a large adsorbed molecule, far too high. This sort missed our check against the temperatures at which chlorosilanes and TiCl₄ begin to etch fluoride powders, which tests only an order. Over 17 cases, the energy of an atom's whole removal from one flat face in r²SCAN+rVV10 put 28 of 38 like pairs (74%) in the measured order, where the mark was 75% and chance gives 50%. Those cases rest on seven slabs, and no other ligand or sort of surface was tested. With two or more ligands on the atom, one search alone can miss a far lower form. "], "members": [{"member": "CoF₂", "note": "[surface] + Sn(acac)₂ → [Co with 1 acac] + SnF(acac). HSE06-D3(BJ), RPBE and rev-vdW-DF2 are less sure here.", "r²SCAN+rVV10": -0.89, "HSE06-D3(BJ)": -0.78, "rev-vdW-DF2": -0.89, "RPBE": -0.34}, {"member": "MgF₂", "note": "[surface] + Sn(acac)₂ → [Mg with 1 acac] + SnF(acac).", "r²SCAN+rVV10": -0.57, "HSE06-D3(BJ)": -0.68, "rev-vdW-DF2": -0.48, "RPBE": -0.17, "ωB97M-V": -0.6}, {"member": "NiF₂", "note": "[surface] + Sn(acac)₂ → [Ni with 1 acac] + SnF(acac).", "r²SCAN+rVV10": -0.94, "HSE06-D3(BJ)": -0.86, "rev-vdW-DF2": -0.87, "RPBE": -0.37, "ωB97M-V": -0.89}, {"member": "ZnF₂", "note": "[surface] + Sn(acac)₂ → [Zn with 1 acac] + SnF(acac).", "r²SCAN+rVV10": -0.67, "HSE06-D3(BJ)": -0.66, "rev-vdW-DF2": -0.51, "RPBE": -0.08, "ωB97M-V": -0.63}], "agreement": {"margin": 0.03, "all methods but RPBE": {"on_each_member's_sign": {"agree": 4, "disagree": 0}, "on_each_pair's_order": {"agree": 4, "disagree": 0, "too_close_to_tell": 2}}, "all methods": {"on_each_member's_sign": {"agree": 4, "disagree": 0}, "on_each_pair's_order": {"agree": 4, "disagree": 1, "too_close_to_tell": 1}}, "HSE06-D3(BJ) against r²SCAN+rVV10": {"on_each_member's_sign": {"agree": 4, "disagree": 0}, "on_each_pair's_order": {"agree": 5, "disagree": 0, "too_close_to_tell": 1}, "mean_difference": 0.0225, "mean_absolute_difference_as_percent_of_the_mean_size": 10.1, "mean_absolute_difference_in_changes_between_members_as_percent_of_their_mean_size": 54.9}, "rev-vdW-DF2 against r²SCAN+rVV10": {"on_each_member's_sign": {"agree": 4, "disagree": 0}, "on_each_pair's_order": {"agree": 4, "disagree": 0, "too_close_to_tell": 2}, "mean_difference": 0.08, "mean_absolute_difference_as_percent_of_the_mean_size": 10.4, "mean_absolute_difference_in_changes_between_members_as_percent_of_their_mean_size": 37.6}, "ωB97M-V against r²SCAN+rVV10": {"on_each_member's_sign": {"agree": 3, "disagree": 0}, "on_each_pair's_order": {"agree": 2, "disagree": 0, "too_close_to_tell": 1}, "mean_difference": 0.02, "mean_absolute_difference_as_percent_of_the_mean_size": 5.5, "mean_absolute_difference_in_changes_between_members_as_percent_of_their_mean_size": 21.6}, "RPBE against r²SCAN+rVV10": {"on_each_member's_sign": {"agree": 4, "disagree": 0}, "on_each_pair's_order": {"agree": 4, "disagree": 1, "too_close_to_tell": 1}, "mean_difference": 0.527, "mean_absolute_difference_as_percent_of_the_mean_size": 68.7, "mean_absolute_difference_in_changes_between_members_as_percent_of_their_mean_size": 44.4}}}, {"quantity": "the energy of the whole removal from this site by that reagent, in eV", "methods_and_checks": ["A model of a step in thermal atomic layer etching. Materials and reagents are varied systematically, so this pair needn't be a known or workable etch. Each value is the energy of its equation's right side less the left, so a large positive one is a very unfavourable step. What isn't in square brackets is a gas. Each gas is the one written molecule, though some would condense or form dimers, as those of Al and Ga do strongly. Plane-wave PAW DFT, with no zero-point terms. Learned potentials proposed the structures, r²SCAN+rVV10 converged them, and any other method is a single point on those. RPBE has no dispersion term, so can put a state that dispersion binds, as it does a large adsorbed molecule, far too high. This sort missed our check against the temperatures at which chlorosilanes and TiCl₄ begin to etch fluoride powders, which tests only an order. Over 17 cases, the energy of an atom's whole removal from one flat face in r²SCAN+rVV10 put 28 of 38 like pairs (74%) in the measured order, where the mark was 75% and chance gives 50%. Those cases rest on seven slabs, and no other ligand or sort of surface was tested. With two or more ligands on the atom, one search alone can miss a far lower form. "], "members": [{"member": "CoF₂", "note": "[surface] + Sn(acac)₂ → [vacancy] + CoF(acac) + SnF(acac). In r²SCAN+rVV10 the vacancy can heal by 0.5 eV. HSE06-D3(BJ), RPBE and rev-vdW-DF2 are less sure here.", "r²SCAN+rVV10": 3.38, "HSE06-D3(BJ)": 3.17, "rev-vdW-DF2": 2.21, "RPBE": 0.75}, {"member": "MgF₂", "note": "[surface] + Sn(acac)₂ → [vacancy] + MgF(acac) + SnF(acac). In r²SCAN+rVV10 the vacancy can heal by 1.0 eV.", "r²SCAN+rVV10": 5.1, "HSE06-D3(BJ)": 4.82, "rev-vdW-DF2": 4.41, "RPBE": 3.11, "ωB97M-V": 4.9}, {"member": "NiF₂", "note": "[surface] + Sn(acac)₂ → [vacancy] + NiF(acac) + SnF(acac). In r²SCAN+rVV10 the vacancy can heal by 0.9 eV. HSE06-D3(BJ) is less sure here.", "r²SCAN+rVV10": 4.44, "HSE06-D3(BJ)": 4.0, "rev-vdW-DF2": 3.05, "RPBE": 1.53, "ωB97M-V": 4.5}, {"member": "ZnF₂", "note": "[surface] + Sn(acac)₂ → [vacancy] + ZnF(acac) + SnF(acac). In r²SCAN+rVV10 the vacancy can heal by 0.7 eV.", "r²SCAN+rVV10": 3.26, "HSE06-D3(BJ)": 2.8, "rev-vdW-DF2": 2.45, "RPBE": 0.99, "ωB97M-V": 3.12}], "agreement": {"margin": 0.03, "all methods but RPBE": {"on_each_member's_sign": {"agree": 4, "disagree": 0}, "on_each_pair's_order": {"agree": 5, "disagree": 1}}, "all methods": {"on_each_member's_sign": {"agree": 4, "disagree": 0}, "on_each_pair's_order": {"agree": 5, "disagree": 1}}, "HSE06-D3(BJ) against r²SCAN+rVV10": {"on_each_member's_sign": {"agree": 4, "disagree": 0}, "on_each_pair's_order": {"agree": 6, "disagree": 0}, "mean_difference": -0.347, "mean_absolute_difference_as_percent_of_the_mean_size": 8.6, "mean_absolute_difference_in_changes_between_members_as_percent_of_their_mean_size": 13.8}, "rev-vdW-DF2 against r²SCAN+rVV10": {"on_each_member's_sign": {"agree": 4, "disagree": 0}, "on_each_pair's_order": {"agree": 5, "disagree": 1}, "mean_difference": -1.01, "mean_absolute_difference_as_percent_of_the_mean_size": 25.1, "mean_absolute_difference_in_changes_between_members_as_percent_of_their_mean_size": 37.4}, "ωB97M-V against r²SCAN+rVV10": {"on_each_member's_sign": {"agree": 3, "disagree": 0}, "on_each_pair's_order": {"agree": 3, "disagree": 0}, "mean_difference": -0.0933, "mean_absolute_difference_as_percent_of_the_mean_size": 3.1, "mean_absolute_difference_in_changes_between_members_as_percent_of_their_mean_size": 14.1}, "RPBE against r²SCAN+rVV10": {"on_each_member's_sign": {"agree": 4, "disagree": 0}, "on_each_pair's_order": {"agree": 5, "disagree": 1}, "mean_difference": -2.45, "mean_absolute_difference_as_percent_of_the_mean_size": 60.6, "mean_absolute_difference_in_changes_between_members_as_percent_of_their_mean_size": 47.4}}}]}